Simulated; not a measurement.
{"formula": "FeIr3Zn2", "space_group": "Cmmm", "property": "Mössbauer parameters", "of": {"nucleus": "193Ir"}, "method": {"name": "r²SCAN", "program": "dft", "known_error": "These runs use the DFT code's usual PAW data, as the ground state did."}, "notes": ["The hyperfine field rests on the calculated magnetic order, leaves out its orbital and dipolar parts, which can be as large, and isn't given as a value. It has hardly been tested at this nucleus, and may be several times off.", "Spin–orbit coupling is left out, which can move the gradients at and beside Ir. In our tests it moved some heavy elements' by next to nothing, and Bi's in Bi₂Se₃ by over half.", "The gradients are those of the magnetic state, whose order, uneven filling of the orbitals or slight distortion can give a site a gradient or an asymmetry that the structure's symmetry forbids.", "The remaining notes are on the crystal's structure and ground state.", "r²SCAN puts the magnetic metals Cr, Fe and Co too low in energy beside many of their compounds, so one that has been made can seem unstable, most of all where that element is among its competing phases.", "r²SCAN can give a metal moments that are too large, or that the real one lacks, and can choose the wrong order."], "caution": "Some of these results are doubtful; see the notes after them.", "structure": {"cell": {"a": 4.238, "b": 12.738, "c": 5.994}, "sites": [["Fe", "4i", 0, 0.165, 0], ["Ir", "4k", 0, 0, 0.2494], ["Ir", "8n", 0, 0.3324, 0.2459], ["Zn", "2b", 0.5, 0, 0], ["Zn", "2c", 0.5, 0, 0.5], ["Zn", "4j", 0, 0.1671, 0.5]], "relaxed_in": "r²SCAN", "starting_structure": "a calculated one from the Alexandria database"}, "values": {"sites": {"Ir1": {"isomer_shift_mm_per_s": -0.8, "quadrupole_splitting_mm_per_s": 0.47, "Vzz_1e21_V_per_m2": 3.03, "asymmetry": 0.14, "Vzz_axis": "along b", "contact_hyperfine_field_T": null}, "Ir2": {"isomer_shift_mm_per_s": -0.65, "quadrupole_splitting_mm_per_s": -0.38, "Vzz_1e21_V_per_m2": -2.34, "asymmetry": 0.56, "Vzz_axis": "at 79° to its shortest bond (to Fe)", "contact_hyperfine_field_T": null}}, "mean_isomer_shift_mm_per_s": -0.7}, "ground_state": {"method": "r²SCAN", "program": "dft", "energy_above_hull_meV_per_atom": 22, "magnetic_order": "antiferromagnetic", "kind_of_order_is_decided_in_this_method": false}, "notes_on_the_results": {"notes": ["The parameters are for atoms at rest. Velocities are for the γ ray of 73 keV. The splitting has the sign of eQVzz, for the ground level's tabulated quadrupole moment Q of +751 mb (Stone, IAEA, INDC(NDS)-0833, 2021). A site's number counts its element's sites in the structure's order.", "At Ir1 the calculation gives a contact hyperfine field of zero.", "At Ir2, a coarser mesh of k-points changes the quadrupole splitting by 0.02 mm/s.", "At Ir2 the calculation gives a contact hyperfine field of size 48.1 T.", "By Löwdin's projections in the DFT code, Ir1's d orbitals hold 8.35 electrons, and dxy + dx²−y² − (dxz + dyz)/2 − dz² is +0.09, with z along the axis of Vzz; Ir2's d orbitals hold 8.31 electrons, and dxy + dx²−y² − (dxz + dyz)/2 − dz² is −0.07, with z along the axis of Vzz. These counts move charge from anions to cations, so they compare only between sites with like neighbours, and to about 0.03 electron. A positive imbalance makes Vzz more positive, but uneven p orbitals, which aren't counted, often outweigh it.", "The isomer shift is against Ir metal, from the density at the nucleus by a straight line that is fitted to the measured shifts of 7 sites. So few sites make the known error itself unsure, and five of them are complex ions, which we calculated in salts of our own choice.", "The remaining notes are on the crystal's structure and ground state.", "The magnetic order is undecided, since the lowest states are too close to rank with confidence."]}, "run_times": {"this_property": ["r²SCAN single point with electric field gradients (24 atoms, 576 k-points, spin-polarised): 1.9 min on 16 vCPUs (AMD EPYC).", "r²SCAN single point with electric field gradients on a coarser k-mesh as a check (24 atoms, 288 k-points, spin-polarised): 2.2 min on 16 vCPUs (Intel Xeon).", "r²SCAN single point (24 atoms, 288 k-points, spin-polarised): 97 s on 16 vCPUs (Intel Xeon).", "Together these used 92 vCPU-minutes."]}}